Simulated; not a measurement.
{"formula": "YbPd", "space_group": "Pm-3m", "property": "surface energy and work function", "of": {"face": "(1 0 0)", "terminations": ["Yb, with Pd at 1.73 Å beneath it as cut", "Pd, with Yb at 1.73 Å beneath it as cut"]}, "method": {"name": "r²SCAN on a slab", "program": "dft", "known_error": "In our r²SCAN tests on four faces of Fe and Ni, work functions were 0.25 to 1.0 eV too low, and Fe's mean surface energy matched measurement; other magnets' are untested."}, "notes": ["The slab was started in the crystal's magnetic order, and no other was tried at the face.", "Its f electrons can settle in other orbitals than the crystal's, which isn't checked directly. In our tests that moved a metal's surface energy by about 0.1 J/m², and made an oxide's far too high.", "The surface stress is rough: in our test on one face of a metal, it went from 0.8 to 1.9 N/m with the mesh and the thickness.", "The moments are sizes, for each element's outermost atoms, however deep those lie. Each is within a sphere whose radius is about 0.4 of its atom's shortest bond, so a change in that bond at the face changes the value by that alone.", "The cut breaks 33.3 Yb–Pd (3.00 Å), 8.3 Pd–Pd (3.46 Å) and 8.3 Yb–Yb (3.46 Å) bonds per nm², for the two new faces together.", "The slab's two sides differ, so its energy and stress are their means, and any pair of numbers is in the order of the terminations.", "The slab is bare and stoichiometric. A learned potential (PET-OMat) chose its cut and starting positions, from which r²SCAN relaxed it, with its middle held. A reconstruction may have been missed, and no other thickness was tried.", "The values leave out spin–orbit coupling.", "The remaining notes are on the crystal's structure and ground state.", "A real form can lie above another if it is made at high pressure or temperature. DFT can also misrank two forms, as r²SCAN puts rutile above anatase, and hcp Co above bcc.", "r²SCAN binds trivalent Yb too weakly, by about 0.6 eV for each Yb atom beyond its usual error, and divalent YbCl₂ by 0.4, in our tests against measurement. It also puts Yb's filled 4f levels too high, which narrows the gap of a compound of divalent Yb or closes it."], "caution": "Some of these results are doubtful; see the notes after them.", "structure": {"cell": {"a": 3.466}, "sites": [["Yb", "1a", 0, 0, 0], ["Pd", "1b", 0.5, 0.5, 0.5]], "relaxed_in": "r²SCAN", "starting_structure": "a measured one from the Crystallography Open Database", "slab": {"atoms": 12, "thickness_A": 10.4, "surface_cell": {"a": 4.9, "b": 4.9, "gamma": 90.0}}}, "values": {"mean_surface_energy_J_per_m2": 1.52, "work_function_eV": [3.18, 4.54], "mean_tensile_surface_stress_averaged_over_directions_N_per_m": -0.1, "outer_atoms_move_out_from_slab_middle_A": [{"Yb": -0.05}, {"Pd": -0.32}], "moment_within_spheres_of_topmost_atoms_μB": [{"Yb": 0.07}, {"Yb": 0.46}], "their_moment_within_spheres_in_the_crystal_μB": [{"Yb": 0.33}, {"Yb": 0.33}]}, "ground_state": {"method": "r²SCAN", "program": "dft", "energy_above_hull_meV_per_atom": 16, "magnetic_order": "antiferromagnetic", "kind_of_order_is_decided_in_this_method": false}, "notes_on_the_results": {"notes": ["Those differ slightly, which adds to the error of any difference between the runs, and can by itself fail a check.", "Another cut of this face gives 1.43 J/m².", "The remaining notes are on the crystal's structure and ground state.", "The crystal lies 16 meV per atom above another structure of this formula, one built by analogy with a form of YPd, in space group Cmcm.", "The magnetic order is undecided, since the lowest states are too close to rank with confidence. DFT often gives a metal weak moments that the real one lacks, so this one's may not be real.", "Spin–orbit coupling takes the ground state's density of states at the Fermi level from 2.22 to 4.00 per eV per atom. So large a change may come from a sharp peak, and is then unreliable.", "Spin–orbit coupling takes the ground state's largest spin moment from 0.32 to 0.21 μB."]}, "run_times": {"this_property": ["The learned potential PET-OMat, first guess at the structure, which DFT may not use (4 atoms): 11 s on 4 vCPUs (AMD EPYC).", "The learned potential PET-OMat, screening and relaxations of candidate slabs, 3 runs (at most 96 atoms): from 21 s (1 face) to 58 s (7 faces) on 16 vCPUs (AMD EPYC), summing to 2.0 min.", "r²SCAN relaxation in a fixed cell, with its SCF unconverged, 3 runs (spin-polarised, cell with vacuum): from 6.6 min (12 atoms, 88 k-points) to 35 min (24 atoms, 40 k-points) on 16 vCPUs (AMD EPYC), summing to 63 min.", "r²SCAN relaxation in a fixed cell, 2 runs (12 atoms, spin-polarised, cell with vacuum, 4 steps): 4.6 min (64 k-points) and 24 min (88 k-points) on 16 vCPUs (AMD EPYC).", "r²SCAN relaxation in a fixed cell, 2 runs (24 atoms, 40 k-points, spin-polarised, cell with vacuum): 88 min (4 steps) and 99 min (5 steps) on 32 vCPUs (AMD EPYC).", "r²SCAN single point, with its SCF unconverged, 4 runs (spin-polarised, cell with vacuum): from 9.5 min (12 atoms, 192 k-points) to 59 min (24 atoms, 84 k-points) on 16 vCPUs (AMD EPYC), summing to 2.6 h.", "r²SCAN single point, 4 runs (spin-polarised, cell with vacuum): from 12 min (12 atoms, 192 k-points) to 2.2 h (24 atoms, 84 k-points) on 32 vCPUs, summing to 6.2 h.", "r²SCAN single point (12 atoms, 144 k-points, spin-polarised, cell with vacuum): 12 min on 16 vCPUs (AMD EPYC).", "r²SCAN single point, 3 runs (4 atoms, spin-polarised): from 31 s (2,736 k-points) to 93 s (2,772 k-points) on 4 vCPUs (AMD EPYC), summing to 3.3 min.", "r²SCAN single point (12 atoms, 144 k-points, spin-polarised, cell with vacuum): 36 s on 16 vCPUs (AMD EPYC).", "r²SCAN relaxation in a fixed cell, 2 runs (spin-polarised, cell with vacuum, 4 steps): 1.8 min (12 atoms, 64 k-points) and 3.6 min (24 atoms, 40 k-points) on 16 vCPUs (AMD EPYC).", "Together these used 370 vCPU-hours.", "These runs were for 6 cuts of its faces together."]}}